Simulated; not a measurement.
{"formula": "Am", "space_group": "Fm-3m", "property": "orbital make-up of the electronic states", "method": {"name": "r²SCAN, with Löwdin's projections of the states", "program": "our DFT code", "known_error": "In our tests on 61 crystals, our DFT code and VASP agreed within 0.05 eV on a centre and 1 point on a share nine times in ten, but another choice of orbitals often changes a share by 10 to 60% of itself, and typically moves a centre by 0.1 eV, or by 0.3 for an early metal's d and 0.7 for a metal's p."}, "notes": ["Our DFT code projects the states on free atoms' orbitals, made orthogonal by Löwdin's method, and our own script averages over energy, so counts and shares are approximate.", "A shell's centre is the mean energy of the middle 80% of its filled states, over all its element's atoms, and its marks are the means around their 10% and 90% points. Its count includes its share of the bonds, so a formally empty shell has one too.", "Energies are from the Fermi level, and states are counted down to −12 eV, or −17 for Am 6d. A shell may have gaps between its marks, so its centre is a mean and needn't be a level. Weight in a distant band can pull a mark far out, and the centre too.", "In reality the 5f states of Am are much changed by spin–orbit coupling and by correlation, which are left out, so their figures are only a rough guide.", "Densities of states are of both spins, and are converged to about 5%, except beside narrow peaks and in dips. Those at the Fermi level are averaged over about 0.1 eV, so beside a steep edge they take in its tail.", "The rest of the states lies in shells that aren't named, such as most elements' outer s, or in no orbital, as between the atoms. Most metals' empty p shells aren't projected on, so their neighbours' counts and shares take in part of that weight.", "The d shell of Am is wide enough to take in part of the neighbours' states, so its weight in the filled states and at the Fermi level can be too high.", "The remaining notes are on the crystal's structure and ground state.", "A partly filled 5f shell has several states in r²SCAN, and a calculation can end in one that is up to 0.1 eV per atom above the lowest, with another gap and another ranking of the magnetic orders. In our tests, r²SCAN's volumes for metals with moments on americium ran from 4 to 15% too large. In our tests against measurement, r²SCAN bound trivalent americium too weakly, by about 0.8 eV for each Am atom, and tetravalent by 0.4. So it can make americium divalent where it really isn't.", "The ground state's moments on americium are the spins alone, without the orbital moments that spin–orbit coupling brings. In trivalent americium, the usual kind, the orbital moment cancels the spin, so americium may really have no moment.", "DFT can miss strong correlation in the 5f bands of americium, so the real states at the Fermi level may be quite different.", "r²SCAN can give a metal moments that are too large, or that the real one lacks, and can choose the wrong order."], "caution": "The crystal's structure or ground state is in some doubt; see the notes after the results.", "values": {"filled_shells": {"Am 6d": {"electrons_per_atom": 1.7, "centre_eV": -1.28, "lower_mark_eV": -2.6, "upper_mark_eV": -0.2}, "Am 5f": {"electrons_per_atom": 6.7, "centre_eV": -0.79, "lower_mark_eV": -1.2, "upper_mark_eV": -0.5}}, "states_at_the_fermi_level_per_eV_per_atom": 1.01, "mean_states_per_eV_per_atom_in_ranges_from_the_fermi_level": {"−1.5 to 0 eV": 5.22, "−0.3 to 0 eV": 1.51, "0 to 0.3 eV": 0.97, "0 to 1.5 eV": 1.19}, "shares_at_the_fermi_level_percent": {"Am 6d": 59, "Am 5f": 33, "the rest": 8}, "states_at_the_fermi_level_per_eV_per_atom_of_its_element": {"Am 6d": 0.6, "Am 5f": 0.34}}, "structure": {"cell": {"a": 5.13}, "sites": [["Am", "4a", 0, 0, 0]], "relaxed_in": "r²SCAN", "starting_structure": "a measured one from the Crystallography Open Database"}, "ground_state": {"method": "r²SCAN", "program": "our DFT code", "energy_above_hull_meV_per_atom": 0, "magnetic_order": "antiferromagnetic"}, "notes_on_the_results": {"notes": ["Within 1.5 eV of the Fermi level the density of states, per eV and atom and averaged over about 0.1 eV, is highest (10.64) at −0.90 eV. It stays above half of that from −1.08 to −0.43 eV. Within 1.5 eV of the Fermi level it is lowest (0.58) at +0.40 eV.", "The remaining notes are on the crystal's structure and ground state.", "Its volume ends 15% larger than in the measured structure from which it began, which is beyond the usual error.", "A non-collinear magnetic order, of which none was calculated, is likely to be lower.", "In its magnetic order, a distortion strains the crystal by up to 0.2% and shifts atoms by up to 0.02 Å, which is averaged out in the structure that is given.", "Spin–orbit coupling takes the ground state's density of states at the Fermi level from 1.01 to 1.68 per eV per atom. So large a change may come from a sharp peak, and is then unreliable."]}, "run_times": {"this_property": ["Our DFT code, r²SCAN single point with density of states (4 atoms, 11×11×11 k-mesh, 21×21×21 k-mesh for the density of states, spin-polarised): 67 s on 16 vCPUs (AMD EPYC)."]}}